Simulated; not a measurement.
{"film": "amorphous GeSe₂", "guest": "Sb", "charge": "+1", "method": "Plane-wave PAW DFT in our DFT code, at Γ, in fixed periodic cells with one added atom of the guest. Many starts were proposed by a learned potential, and r²SCAN found every structure here, with a cutoff of 330 eV, coarse grids and a held total spin. Energies are single points at those structures, with a free spin and the program's search for lower electronic states, in r²SCAN, r²SCAN+rVV10 and PBEsol at 570 eV, and in HSE06 and DD-PBE0 at 510 eV. (The cutoffs are smooth, and the program's warnings quote their upper ends, 10% higher.) Another method may prefer another site, spin or path than r²SCAN's. DD-PBE0 is PBE0 with 1/ε∞ of exact exchange, here 0.18. A full shell with a wide gap was tested for a magnetic state only in r²SCAN. There is no spin–orbit coupling, and no thermal or zero-point term. A cell's highest filled and lowest empty Kohn–Sham levels are given where they lie at the guest, shifted for its images, which can put them outside the gap.", "cells": "The film is modelled by 6 periodic cells, with no surface, which were chosen from 10 for a low energy and a wide gap. First a learned NEP potential quenched them from the melt at a median rate of about 0.5 K/ps under 0.3 GPa, and the learned PET-MAD-S 1.6 annealed those. r²SCAN, in an earlier build of our DFT code, then aged each by keeping whichever of over 100 local disturbances lowered it, and r²SCAN+rVV10 relaxed it to zero stress. This record uses 3 of them. ", "check_against_measurements": "This film and charge haven't been checked. In the method's main check, which it missed, singly charged ions' barriers in SiO₂ and As₂Se₃ were about a quarter too low. Six looser comparisons were from 56% too low to 31% too high, and four disputed or doubtful measurements were missed by factors of 2 to 9.", "known_errors": "Cells' barriers scatter by a median 21% of their mean. A missed chain leaves a barrier too high, and a missed site too low. Searched twice as hard from another seed, 11 barriers under 2.8 eV moved by a mean of 7% (37% at worst). Higher ones are usually too high: 11 moved by a mean of 12% (39% at worst), mostly downwards. The RPA, at r²SCAN's structures, differed from 113 full shells' barriers by a mean of 4%, and VASP's r²SCAN from 14 barriers by 1%. In cells four times as large, 9 barriers at charge +1 moved by a mean of 1.4%, and 3 other saddles weren't found again. Real films have rarer and deeper traps, and other defects, than a few small cells do.", "film_alone": {"atoms_in_a_cell": {"Ge": 34, "Se": 68}, "density_g_per_cm3": 4.15, "r²SCAN_permittivity_at_Γ_as_a_median_of_three_cells": {"static": 7.86, "optical": 5.7}, "flaws_summed_over_these_cells": {"Ge with 2 bonds": 5, "Ge with 3 bonds": 3, "Se with 3 bonds": 4, "Se with 1 bonds": 1}}, "definitions": "A cell's barrier is the highest top on the lowest chain of hops found that takes the guest from its lowest site to a site at least 10 Å away, and counts from the lowest site. The search, in r²SCAN, pulled the guest from the low sites in many directions, ran elastic bands between some of them, converged the saddles that mattered, and relaxed to both sides of each. The other methods were run only at the first site and r²SCAN's one or two highest tops, so they can miss their own highest. It's that atom's own barrier, with no field and no other defect. The charge is the whole cell's, and the barrier has no correction for its images. The film's strain energy is that of its atoms as they stand, with the guest taken away, over the untouched film. Its lasting change compares the last site with the first, each emptied and relaxed. Two of the film's atoms count as bonded up to 0.33 Å over their covalent radii's sum, unless both are Si, Ge, B or P and they share two or more N, O or C neighbours. A bond is listed as broken or made only if their distance also changes by over 0.5 Å, and a metal's contacts with metals, Si or Ge aren't listed.", "this_charge's_mean_energy_over_the_stablest_at_mid-gap_eV": {"r²SCAN": 0.25, "HSE06": 0.05}, "methods_spread_percent_of_r²SCAN's": 27, "methods_agree_on_the_cells'_order": false, "rates": {"about": "log₁₀ of the rate a second of such a move, from each method's mean barrier, with an assumed prefactor of 10¹³ a second, no field, and the film and the charge unchanged. An error of 0.2 eV is 1.5 powers of ten at 400 °C.", "100 °C": {"r²SCAN": -9.8, "r²SCAN+rVV10": -9.6, "PBEsol": -6.9, "HSE06": -12.9, "DD-PBE0": -11.2, "r²SCAN's_slowest_and_fastest_cells": [-10.2, -9.2]}, "400 °C": {"r²SCAN": 0.3, "r²SCAN+rVV10": 0.5, "PBEsol": 2.0, "HSE06": -1.4, "DD-PBE0": -0.4, "r²SCAN's_slowest_and_fastest_cells": [0.1, 0.7]}}, "by_cell": {"cell 1": {"search": "9 paths that a learned potential proposed, 281 pulls (99 of them drawing together atoms of the film that had lost a bond) and 12 bands met 182 sites and 41 converged saddles, in 17,504 force calls, of which the last 3,790 gained little or nothing.", "r²SCAN": {"lowest_site": {"film's_bonds_changed": {"broken": {"Ge–Se": 2}, "made": {"Ge–Se": 1}}, "neighbours_Å": "Se 2.66, Ge 2.67, Ge 2.68, Se 2.90", "guest's_Bader_charge_e": 0.66, "cell's_moment_μB": 0, "film's_strain_energy_eV": 1.91, "atoms_within_3.6_Å_of_the_guest_xyz": "Se -0.12 -2.66 0.14; Ge -0.78 0.32 2.53; Ge -2.63 -0.30 -0.41; Se -0.41 2.86 -0.17; Se 1.27 -0.03 -2.98; Se 2.79 2.22 -0.21"}, "highest_top": {"distance_from_the_lowest_site_Å": 8.9, "film's_bonds_changed_since_then": {"broken": {"Ge–Se": 2}, "made": {"Ge–Se": 4}}, "neighbours_Å": "Se 2.52, Ge 2.69, Se 3.03, Se 3.05", "guest's_Bader_charge_e": 0.77, "cell's_moment_μB": 0, "lowest_empty_level": {"share_on_the_guest": 0.44}, "film's_strain_energy_eV": 2.33, "atoms_within_3.6_Å_of_the_guest_xyz": "Se 0.86 -0.59 2.29; Ge -0.51 2.62 -0.35; Se -2.48 1.32 -1.15; Se -0.30 -1.18 -2.79"}, "hops": [{"top_eV": 1.43, "neighbours_at_the_top_Å": "Ge 2.69, Se 2.72, Ge 2.82, Se 2.86, Se 2.86", "next_site_eV": 0.72, "neighbours_there_Å": "Se 2.62, Se 2.70, Ge 2.74, Se 3.02", "guest_moves_Å": 1.4, "film's_largest_move_Å": 3.3}, {"top_eV": 0.88, "neighbours_at_the_top_Å": "Se 2.61, Se 2.64, Ge 2.75, Se 3.06, Ge 3.13", "next_site_eV": 0.58, "neighbours_there_Å": "Se 2.61, Se 2.63, Ge 2.74, Se 3.03, Ge 3.18", "guest_moves_Å": 0.8, "film's_largest_move_Å": 1.7, "lesser_sites_passed": 1}, {"top_eV": 1.56, "neighbours_at_the_top_Å": "Se 2.57, Ge 2.73, Se 2.90, Se 3.03", "next_site_eV": 0.61, "neighbours_there_Å": "Se 2.59, Se 2.62, Se 2.75", "guest_moves_Å": 3.8, "film's_largest_move_Å": 1.7, "lesser_sites_passed": 3}, {"top_eV": 1.09, "neighbours_at_the_top_Å": "Se 2.63, Se 2.69, Se 2.70", "next_site_eV": 0.63, "neighbours_there_Å": "Se 2.67, Se 2.69, Se 2.70", "guest_moves_Å": 0.1, "film's_largest_move_Å": 2.1, "lesser_sites_passed": 1}, {"top_eV": 1.7, "neighbours_at_the_top_Å": "Se 2.74, Se 2.81, Se 2.82, Se 2.83, Ge 3.09", "next_site_eV": 0.42, "neighbours_there_Å": "Se 2.58, Ge 2.66, Se 2.90, Se 3.06", "guest_moves_Å": 2.9, "film's_largest_move_Å": 1.5, "lesser_sites_passed": 1}, {"top_eV": 1.71, "neighbours_at_the_top_Å": "Se 2.52, Ge 2.69, Se 3.03, Se 3.05", "next_site_eV": 0.85, "neighbours_there_Å": "Se 2.52, Ge 2.78, Se 2.79", "guest_moves_Å": 3.1, "film's_largest_move_Å": 0.7, "lesser_sites_passed": 1}], "film's_bonds_changed_at_the_end": {"broken": {"Ge–Se": 2}, "made": {"Ge–Se": 3}}, "lasting_change_in_the_film_eV": -0.77}}, "cell 2": {"search": "244 pulls and 10 bands met 141 sites and 27 converged saddles, in 13,017 force calls, of which the last 3,827 gained little or nothing.", "r²SCAN": {"lowest_site": {"film's_bonds_changed": {"broken": {"Ge–Se": 1, "Se–Se": 1}}, "neighbours_Å": "Se 2.59, Se 2.65, Se 2.66", "guest's_Bader_charge_e": 1.01, "cell's_moment_μB": 0, "film's_strain_energy_eV": 2.26, "atoms_within_3.6_Å_of_the_guest_xyz": "Se 2.14 0.42 1.40; Se 0.82 -2.44 -0.64; Se -1.42 -1.08 1.97; Ge -0.16 -3.01 1.42; Se -0.79 -1.09 -3.14"}, "highest_top": {"distance_from_the_lowest_site_Å": 5.1, "film's_bonds_changed_since_then": {"made": {"Ge–Se": 1, "Se–Se": 1}}, "neighbours_Å": "Se 2.62, Se 2.87, Se 2.99", "guest's_Bader_charge_e": 0.56, "cell's_moment_μB": 0, "highest_filled_level": {"share_on_the_guest": 0.42}, "film's_strain_energy_eV": 0.67, "atoms_within_3.6_Å_of_the_guest_xyz": "Se -2.49 0.70 -0.45; Se 0.24 -2.85 0.31; Se 1.36 2.50 0.91; Se 1.44 -0.37 3.08; Ge 1.93 -2.35 1.92"}, "hops": [{"top_eV": 1.11, "neighbours_at_the_top_Å": "Se 2.62, Se 2.79, Se 2.98, Se 3.09", "next_site_eV": 0.61, "neighbours_there_Å": "Se 2.60, Se 2.75, Se 2.85, Se 2.98", "guest_moves_Å": 3.8, "film's_largest_move_Å": 0.8, "lesser_sites_passed": 1}, {"top_eV": 1.54, "neighbours_at_the_top_Å": "Se 2.63, Se 2.69, Se 3.19", "next_site_eV": 1.37, "neighbours_there_Å": "Se 2.67, Se 2.69", "guest_moves_Å": 2.7, "film's_largest_move_Å": 1.1}, {"top_eV": 1.65, "neighbours_at_the_top_Å": "Se 2.62, Se 2.87, Se 2.99", "next_site_eV": 1.32, "neighbours_there_Å": "Se 2.63, Se 2.78, Se 3.10", "guest_moves_Å": 2.8, "film's_largest_move_Å": 0.8, "lesser_sites_passed": 2}, {"top_eV": 1.53, "neighbours_at_the_top_Å": "Se 2.75, Se 2.88, Se 3.06, Se 3.11", "next_site_eV": 1.43, "neighbours_there_Å": "Se 2.74, Se 2.85, Se 2.86, Se 3.02", "guest_moves_Å": 5.3, "film's_largest_move_Å": 0.4, "lesser_sites_passed": 2}], "film's_bonds_changed_at_the_end": {"made": {"Ge–Se": 1, "Se–Se": 1}}, "lasting_change_in_the_film_eV": 0.0}}, "cell 3": {"search": "8 paths that a learned potential proposed, 321 pulls (74 of them drawing together atoms of the film that had lost a bond) and 12 bands met 178 sites and 61 converged saddles, in 17,984 force calls, of which the last 3,745 gained little or nothing.", "r²SCAN": {"lowest_site": {"film's_bonds_changed": {"broken": {"Ge–Se": 2}, "made": {"Ge–Se": 1}}, "neighbours_Å": "Se 2.54, Se 2.63, Ge 2.70", "guest's_Bader_charge_e": 0.75, "cell's_moment_μB": 0, "film's_strain_energy_eV": 2.1, "atoms_within_3.6_Å_of_the_guest_xyz": "Se 0.63 2.43 -0.39; Se -2.52 0.33 -0.66; Ge 0.38 -0.63 -2.60"}, "highest_top": {"distance_from_the_lowest_site_Å": 9.8, "film's_bonds_changed_since_then": {"broken": {"Ge–Se": 2}, "made": {"Ge–Se": 2}}, "neighbours_Å": "Se 2.58, Se 2.78, Se 2.79", "guest's_Bader_charge_e": 1.01, "cell's_moment_μB": 0, "film's_strain_energy_eV": 2.47, "atoms_within_3.6_Å_of_the_guest_xyz": "Se 1.73 -1.59 1.06; Se 0.43 -0.52 -2.70; Se -1.55 -2.32 -0.07; Ge -1.72 -1.71 -2.42; Se 2.89 1.36 -1.24; Ge 0.60 -3.48 0.11"}, "hops": [{"top_eV": 1.07, "neighbours_at_the_top_Å": "Se 2.57, Se 2.60, Ge 2.66", "next_site_eV": 0.29, "neighbours_there_Å": "Se 2.58, Se 2.62, Ge 2.68", "guest_moves_Å": 2.0, "film's_largest_move_Å": 1.4, "lesser_sites_passed": 1}, {"top_eV": 1.67, "neighbours_at_the_top_Å": "Se 2.58, Se 2.63, Ge 2.67", "next_site_eV": 0.92, "neighbours_there_Å": "Se 2.63, Ge 2.69, Se 2.75, Se 3.02", "guest_moves_Å": 2.0, "film's_largest_move_Å": 1.7, "lesser_sites_passed": 1}, {"top_eV": 1.33, "neighbours_at_the_top_Å": "Se 2.67, Se 2.74, Se 2.81, Ge 2.94, Se 3.11", "next_site_eV": 0.41, "neighbours_there_Å": "Se 2.60, Se 2.72, Se 2.81, Se 2.99, Se 3.05", "guest_moves_Å": 1.6, "film's_largest_move_Å": 3.1, "lesser_sites_passed": 3}, {"top_eV": 1.52, "neighbours_at_the_top_Å": "Se 2.55, Se 2.58, Se 2.94, Ge 3.19", "next_site_eV": 1.12, "neighbours_there_Å": "Se 2.52, Se 2.81, Se 3.16", "guest_moves_Å": 2.2, "film's_largest_move_Å": 1.4, "lesser_sites_passed": 2}, {"top_eV": 1.63, "neighbours_at_the_top_Å": "Se 2.56, Se 2.59, Se 3.08, Se 3.09", "next_site_eV": 0.98, "neighbours_there_Å": "Se 2.53, Se 2.77, Se 3.12", "guest_moves_Å": 4.1, "film's_largest_move_Å": 1.4, "lesser_sites_passed": 2}, {"top_eV": 1.72, "neighbours_at_the_top_Å": "Se 2.58, Se 2.78, Se 2.79", "next_site_eV": 1.47, "neighbours_there_Å": "Se 2.60, Se 2.67, Se 2.70", "guest_moves_Å": 2.6, "film's_largest_move_Å": 0.9, "lesser_sites_passed": 1}], "film's_bonds_changed_at_the_end": {"broken": {"Ge–Se": 2}, "made": {"Ge–Se": 2}}, "lasting_change_in_the_film_eV": -0.04}}}, "doubts": ["Some of these results are doubtful; see the notes after them."], "notes_on_the_results": {"doubts": ["At the lowest site in cell 1, the guest binds to or undoes a flaw of the cell's own (Ge with 2 bonds, Se with 3 bonds), which may hold some of the charge, and may be rarer in a real film.", "At the lowest site in cell 3, the guest binds to or undoes a flaw of the cell's own (Se with 1 bonds), which may hold some of the charge, and may be rarer in a real film."]}, "run_times": ["further relaxations at one charge, in r²SCAN at the searches' cutoff, in our DFT code, 3 runs (103 atoms): 151 to 170 s each on one H100.", "a stretch of the search for hops, in r²SCAN at the searches' cutoff, in our DFT code, 8 runs (103 atoms): 455 to 1,816 s each on one H100.", "searches for saddles and their ends with a learned potential, and not DFT, 4 runs (103 atoms): 432 to 631 s each on one shared H100.", "saddles from proposed paths, in r²SCAN at the searches' cutoff, in our DFT code, 2 runs (103 atoms): 313 to 385 s each on one H100.", "bands that could complete a lower chain, in r²SCAN at the searches' cutoff, in our DFT code, 3 runs (103 atoms): 45 to 55 s each on one H100.", "single points in r²SCAN, with the search for lower states, in our DFT code, 11 runs (102 to 103 atoms): 209 to 4,954 s each on 8 vCPUs (AMD EPYC 9755).", "single points in r²SCAN, then r²SCAN+rVV10, then PBEsol, with the search for lower states, in our DFT code, 9 runs (103 atoms): 507 to 1,486 s each on 8 vCPUs (AMD EPYC 9755).", "single points in HSE06, then DD-PBE0, with the search for lower states, in our DFT code, 9 runs (103 atoms): 48 to 74 s each on one H100.", "relaxations of the film with the guest taken out, in r²SCAN at the searches' cutoff, in our DFT code, 3 runs (102 atoms): 622 to 779 s each on 4 vCPUs (AMD EPYC 9755)."]}